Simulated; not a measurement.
{"formula": "Ca2BiF", "space_group": "P2_1/c", "property": "effective masses", "method": {"name": "r²SCAN+rVV10 without spin–orbit coupling or phonons, as the bare bands' conductivity masses, averaged over each edge's carriers at 300 K", "program": "The DFT code and BoltzTraP2 26.3.1", "known_error": "Without spin–orbit coupling, masses in compounds of Tl, Pb, Bi, Po or At can be far off, and in our tests on two lead chalcogenides were about four times the measured ones or more."}, "notes": ["A carrier's mass is the harmonic mean over directions.", "The distance to the next band is the least at one k-point, among the states within 0.1 eV of the edge.", "Spin–orbit coupling on its heavy atoms can change the masses markedly.", "Coordinates of k are in the reciprocal axes of the conventional cell.", "The remaining notes are on the crystal's structure and ground state.", "Without spin–orbit coupling, the gap in r²SCAN+rVV10 of a compound of Pb, Bi or Po can be far wider than the real one, as it is in PbTe and Bi₂Te₃.", "With spin–orbit coupling a gap in r²SCAN+rVV10 is usually too narrow, so it needn't be nearer the real one than the gap without."], "caution": "Some of these results are doubtful; see the notes after them.", "structure": {"cell": {"a": 9.001, "b": 6.67, "c": 7.064, "beta": 101.91}, "sites": [["Ca", "4e", 0.0428, 0.2398, 0.3807], ["Ca", "4e", 0.3574, 0.5064, 0.2185], ["Bi", "4e", 0.2821, 0.5113, 0.688], ["F", "4e", 0.0993, 0.0449, 0.6561]], "relaxed_in": "r²SCAN+rVV10", "starting_structure": "a calculated one from the Alexandria database"}, "values": {"electron_mass_mₑ": 0.49, "electron_masses_by_direction_mₑ": {"along b": 0.33, "along c": 0.36, "normal to the bc plane": 4.3}, "electron_density_of_states_mass_mₑ": 0.78, "effective_density_of_conduction_states_at_300_K_per_cm3": 1.7e+19, "conduction_bottom_at": "zone-boundary point k = (0.5, 0, 0)", "distance_to_the_next_conduction_band_eV": 0.0, "hole_mass_mₑ": 0.57, "hole_masses_by_direction_mₑ": {"along c": 0.3, "along b": 0.53, "normal to the bc plane": 46}, "hole_density_of_states_mass_mₑ": 1.3, "effective_density_of_valence_states_at_300_K_per_cm3": 3.9e+19, "valence_top_at": "Γ", "distance_to_the_next_valence_band_eV": 0.06}, "ground_state": {"method": "r²SCAN+rVV10", "program": "dft", "energy_above_hull_meV_per_atom": 18, "magnetic_order": "none"}, "notes_on_the_results": {"notes": ["HSE06 puts the conduction bottom at Γ, so the electrons' masses may differ from these."]}, "run_times": {"this_property": ["r²SCAN+rVV10 single point with band energies, 6 runs (16 atoms, 24 k-points): from 15 s (bands at 40 k-points) to 30 s (bands at 320 k-points) on 16 vCPUs, summing to 2.4 min.", "r²SCAN+rVV10 single point with band energies (16 atoms, 24 k-points, bands at 1 k-point): 13 s on 4 vCPUs (AMD EPYC).", "BoltzTraP2, band interpolation and Boltzmann transport (16 atoms, 8 bands, 768 irreducible k-points): 22 s on 4 vCPUs (AMD EPYC).", "Together these used 40 vCPU-minutes."]}}